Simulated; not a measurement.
{"formula": "Cs2MoO4", "space_group": "Pnma", "property": "infrared spectrum", "method": {"name": "r²SCAN, from the harmonic vibrations at Γ and the Born charges", "program": "dft", "known_error": "In our tests of r²SCAN on 200 measured infrared and Raman lines of 41 crystals, half of the frequencies were within 1.6% and nine in ten within 7%, soft ones worst, but no intensity was compared with a measurement."}, "notes": ["By symmetry, the optical modes are 13Ag + 8B1g + 13B2g + 8B3g, seen in Raman spectra alone; 12B1u + 7B2u + 12B3u, seen in infrared spectra alone; and 8Au, seen in neither.", "Only a few kinds of bond are examined in naming a mode's motion, so it may also stretch others.", "The lines are at their harmonic, transverse frequencies. Stability away from Γ wasn't calculated. Intensities are areas, averaged over directions and for a mole of the formula as it's written. A relative one has the largest as 100, and is null where symmetry forbids the line. Brackets give the direction of the field that is absorbed. Only the main shares of the kinetic energy are given.", "The remaining notes are on the crystal's structure and ground state.", "In a wide-gap oxide of Ti, V, Nb, Ta, Mo or W, the gap in r²SCAN is typically 0 to 15% below the measured edge of absorption, by our tests."], "caution": "Some of these results are doubtful; see the notes after them.", "values": {"infrared_active_lines": 31, "strongest_line_cm-1": 830, "its_intensity_km_per_mol": 818, "total_intensity_km_per_mol": 2738, "highest_polar_longitudinal_frequency_cm-1": 908, "lines": [{"frequency_cm-1": 20, "symmetry": "Au", "relative_intensity": null, "raman_active": false, "kinetic_energy": "Cs 54%, O 33%"}, {"frequency_cm-1": 23, "symmetry": "Ag", "relative_intensity": null, "raman_active": true, "kinetic_energy": "Cs 62%, O 28%"}, {"frequency_cm-1": 33, "symmetry": "B1g", "relative_intensity": null, "raman_active": true, "kinetic_energy": "Cs 51%, Mo 26%, O 23%"}, {"frequency_cm-1": 33, "symmetry": "B3g", "relative_intensity": null, "raman_active": true, "kinetic_energy": "Cs 76%, O 20%"}, {"frequency_cm-1": 36, "symmetry": "B1u (∥ c)", "relative_intensity": 0, "raman_active": false, "kinetic_energy": "Cs 69%, Mo 18%"}, {"frequency_cm-1": 39, "symmetry": "B2g", "relative_intensity": null, "raman_active": true, "kinetic_energy": "Cs 88%"}, {"frequency_cm-1": 42, "symmetry": "Au", "relative_intensity": null, "raman_active": false, "kinetic_energy": "Cs 72%, O 20%"}, {"frequency_cm-1": 46, "symmetry": "B1g", "relative_intensity": null, "raman_active": true, "kinetic_energy": "Cs 93%"}, {"frequency_cm-1": 46, "symmetry": "B2u (∥ b)", "relative_intensity": 1, "raman_active": false, "kinetic_energy": "O 77%, Cs 18%", "motion": "turns MoO₄ groups"}, {"frequency_cm-1": 46, "symmetry": "B3u (∥ a)", "relative_intensity": 0, "raman_active": false, "kinetic_energy": "Cs 94%"}, {"frequency_cm-1": 47, "symmetry": "Ag", "relative_intensity": null, "raman_active": true, "kinetic_energy": "Cs 62%, Mo 24%"}, {"frequency_cm-1": 47, "symmetry": "B3g", "relative_intensity": null, "raman_active": true, "kinetic_energy": "Cs 66%, O 30%"}, {"frequency_cm-1": 50, "symmetry": "Ag", "relative_intensity": null, "raman_active": true, "kinetic_energy": "Cs 89%"}, {"frequency_cm-1": 52, "symmetry": "B3g", "relative_intensity": null, "raman_active": true, "kinetic_energy": "O 75%", "motion": "turns MoO₄ groups"}, {"frequency_cm-1": 54, "symmetry": "B1u (∥ c)", "relative_intensity": 1, "raman_active": false, "kinetic_energy": "Cs 82%"}, {"frequency_cm-1": 55, "symmetry": "B2g", "relative_intensity": null, "raman_active": true, "kinetic_energy": "Cs 74%, Mo 17%"}, {"frequency_cm-1": 56, "symmetry": "Ag", "relative_intensity": null, "raman_active": true, "kinetic_energy": "Cs 100%"}, {"frequency_cm-1": 58, "symmetry": "B2u (∥ b)", "relative_intensity": 0, "raman_active": false, "kinetic_energy": "Cs 75%, O 23%"}, {"frequency_cm-1": 62, "symmetry": "B3u (∥ a)", "relative_intensity": 0, "raman_active": false, "kinetic_energy": "Cs 94%"}, {"frequency_cm-1": 63, "symmetry": "B2g", "relative_intensity": null, "raman_active": true, "kinetic_energy": "Cs 67%, Mo 18%"}, {"frequency_cm-1": 64, "symmetry": "B3u (∥ a)", "relative_intensity": 0, "raman_active": false, "kinetic_energy": "Cs 89%"}, {"frequency_cm-1": 68, "symmetry": "B1g", "relative_intensity": null, "raman_active": true, "kinetic_energy": "O 81%, Cs 17%", "motion": "turns MoO₄ groups"}, {"frequency_cm-1": 70, "symmetry": "Au", "relative_intensity": null, "raman_active": false, "kinetic_energy": "Cs 47%, O 31%, Mo 22%"}, {"frequency_cm-1": 73, "symmetry": "B2g", "relative_intensity": null, "raman_active": true, "kinetic_energy": "Cs 66%, O 25%"}, {"frequency_cm-1": 76, "symmetry": "B2u (∥ b)", "relative_intensity": 4, "raman_active": false, "kinetic_energy": "O 64%, Cs 20%, Mo 15%"}, {"frequency_cm-1": 77, "symmetry": "Ag", "relative_intensity": null, "raman_active": true, "kinetic_energy": "Mo 49%, O 38%", "motion": "shifts MoO₄ groups"}, {"frequency_cm-1": 78, "symmetry": "B3g", "relative_intensity": null, "raman_active": true, "kinetic_energy": "Mo 38%, O 35%, Cs 27%", "motion": "shifts MoO₄ groups"}, {"frequency_cm-1": 78, "symmetry": "B1u (∥ c)", "relative_intensity": 3, "raman_active": false, "kinetic_energy": "O 63%, Cs 24%"}, {"frequency_cm-1": 79, "symmetry": "Au", "relative_intensity": null, "raman_active": false, "kinetic_energy": "O 86%", "motion": "turns MoO₄ groups"}, {"frequency_cm-1": 84, "symmetry": "B1u (∥ c)", "relative_intensity": 0, "raman_active": false, "kinetic_energy": "Cs 86%"}, {"frequency_cm-1": 84, "symmetry": "B1g", "relative_intensity": null, "raman_active": true, "kinetic_energy": "O 43%, Mo 30%, Cs 27%"}, {"frequency_cm-1": 84, "symmetry": "B2g", "relative_intensity": null, "raman_active": true, "kinetic_energy": "O 46%, Cs 40%"}, {"frequency_cm-1": 86, "symmetry": "B1u (∥ c)", "relative_intensity": 4, "raman_active": false, "kinetic_energy": "Cs 42%, O 35%, Mo 23%"}, {"frequency_cm-1": 86, "symmetry": "B3u (∥ a)", "relative_intensity": 0, "raman_active": false, "kinetic_energy": "O 67%, Mo 18%, Cs 16%", "motion": "turns MoO₄ groups"}, {"frequency_cm-1": 89, "symmetry": "Ag", "relative_intensity": null, "raman_active": true, "kinetic_energy": "Cs 43%, O 41%, Mo 16%"}, {"frequency_cm-1": 90, "symmetry": "Au", "relative_intensity": null, "raman_active": false, "kinetic_energy": "O 73%", "motion": "turns MoO₄ groups"}, {"frequency_cm-1": 92, "symmetry": "B2u (∥ b)", "relative_intensity": 4, "raman_active": false, "kinetic_energy": "O 65%, Cs 23%", "motion": "turns MoO₄ groups"}, {"frequency_cm-1": 93, "symmetry": "B2g", "relative_intensity": null, "raman_active": true, "kinetic_energy": "Cs 42%, Mo 35%, O 23%", "motion": "shifts MoO₄ groups"}, {"frequency_cm-1": 94, "symmetry": "B3u (∥ a)", "relative_intensity": 6, "raman_active": false, "kinetic_energy": "Mo 41%, O 33%, Cs 26%", "motion": "shifts MoO₄ groups"}, {"frequency_cm-1": 98, "symmetry": "B3g", "relative_intensity": null, "raman_active": true, "kinetic_energy": "O 81%, Cs 19%", "motion": "turns MoO₄ groups"}, {"frequency_cm-1": 102, "symmetry": "B1g", "relative_intensity": null, "raman_active": true, "kinetic_energy": "O 88%", "motion": "turns MoO₄ groups"}, {"frequency_cm-1": 102, "symmetry": "Ag", "relative_intensity": null, "raman_active": true, "kinetic_energy": "O 49%, Cs 31%, Mo 21%"}, {"frequency_cm-1": 103, "symmetry": "B1u (∥ c)", "relative_intensity": 2, "raman_active": false, "kinetic_energy": "O 42%, Cs 34%, Mo 24%"}, {"frequency_cm-1": 106, "symmetry": "B3u (∥ a)", "relative_intensity": 3, "raman_active": false, "kinetic_energy": "O 51%, Mo 30%, Cs 19%"}, {"frequency_cm-1": 107, "symmetry": "B2g", "relative_intensity": null, "raman_active": true, "kinetic_energy": "O 51%, Mo 27%, Cs 22%"}, {"frequency_cm-1": 302, "symmetry": "Au", "relative_intensity": null, "raman_active": false, "kinetic_energy": "O 100%", "motion": "bends MoO₄ groups"}, {"frequency_cm-1": 303, "symmetry": "B2u (∥ b)", "relative_intensity": 0, "raman_active": false, "kinetic_energy": "O 98%", "motion": "bends MoO₄ groups"}, {"frequency_cm-1": 303, "symmetry": "Ag", "relative_intensity": null, "raman_active": true, "kinetic_energy": "O 99%", "motion": "bends MoO₄ groups"}, {"frequency_cm-1": 306, "symmetry": "B3u (∥ a)", "relative_intensity": 0, "raman_active": false, "kinetic_energy": "O 99%", "motion": "bends MoO₄ groups"}, {"frequency_cm-1": 307, "symmetry": "B1g", "relative_intensity": null, "raman_active": true, "kinetic_energy": "O 99%", "motion": "bends MoO₄ groups"}, {"frequency_cm-1": 309, "symmetry": "B3g", "relative_intensity": null, "raman_active": true, "kinetic_energy": "O 100%", "motion": "bends MoO₄ groups"}, {"frequency_cm-1": 309, "symmetry": "B2g", "relative_intensity": null, "raman_active": true, "kinetic_energy": "O 98%", "motion": "bends MoO₄ groups"}, {"frequency_cm-1": 313, "symmetry": "B1u (∥ c)", "relative_intensity": 3, "raman_active": false, "kinetic_energy": "O 87%", "motion": "bends MoO₄ groups"}, {"frequency_cm-1": 315, "symmetry": "Au", "relative_intensity": null, "raman_active": false, "kinetic_energy": "O 78%, Mo 22%", "motion": "bends MoO₄ groups"}, {"frequency_cm-1": 317, "symmetry": "B2u (∥ b)", "relative_intensity": 5, "raman_active": false, "kinetic_energy": "O 79%, Mo 21%", "motion": "bends MoO₄ groups"}, {"frequency_cm-1": 320, "symmetry": "B1u (∥ c)", "relative_intensity": 2, "raman_active": false, "kinetic_energy": "O 88%", "motion": "bends MoO₄ groups"}, {"frequency_cm-1": 320, "symmetry": "Ag", "relative_intensity": null, "raman_active": true, "kinetic_energy": "O 81%, Mo 19%", "motion": "bends MoO₄ groups"}, {"frequency_cm-1": 321, "symmetry": "B3u (∥ a)", "relative_intensity": 1, "raman_active": false, "kinetic_energy": "O 81%, Mo 19%", "motion": "bends MoO₄ groups"}, {"frequency_cm-1": 323, "symmetry": "B2g", "relative_intensity": null, "raman_active": true, "kinetic_energy": "O 83%, Mo 17%", "motion": "bends MoO₄ groups"}, {"frequency_cm-1": 326, "symmetry": "B1g", "relative_intensity": null, "raman_active": true, "kinetic_energy": "O 80%, Mo 20%", "motion": "bends MoO₄ groups"}, {"frequency_cm-1": 328, "symmetry": "B3g", "relative_intensity": null, "raman_active": true, "kinetic_energy": "O 80%, Mo 20%", "motion": "bends MoO₄ groups"}, {"frequency_cm-1": 335, "symmetry": "B3u (∥ a)", "relative_intensity": 6, "raman_active": false, "kinetic_energy": "O 82%, Mo 18%", "motion": "bends MoO₄ groups"}, {"frequency_cm-1": 337, "symmetry": "Ag", "relative_intensity": null, "raman_active": true, "kinetic_energy": "O 83%, Mo 17%", "motion": "bends MoO₄ groups"}, {"frequency_cm-1": 338, "symmetry": "B1u (∥ c)", "relative_intensity": 0, "raman_active": false, "kinetic_energy": "O 83%, Mo 17%", "motion": "bends MoO₄ groups"}, {"frequency_cm-1": 344, "symmetry": "B2g", "relative_intensity": null, "raman_active": true, "kinetic_energy": "O 84%, Mo 15%", "motion": "bends MoO₄ groups"}, {"frequency_cm-1": 826, "symmetry": "Ag", "relative_intensity": null, "raman_active": true, "kinetic_energy": "O 79%, Mo 21%", "motion": "stretches Mo–O antisymmetrically"}, {"frequency_cm-1": 830, "symmetry": "B1u (∥ c)", "relative_intensity": 87, "raman_active": false, "kinetic_energy": "O 79%, Mo 21%", "motion": "stretches Mo–O antisymmetrically"}, {"frequency_cm-1": 830, "symmetry": "B2u (∥ b)", "relative_intensity": 100, "raman_active": false, "kinetic_energy": "O 79%, Mo 21%", "motion": "stretches Mo–O antisymmetrically"}, {"frequency_cm-1": 830, "symmetry": "B1g", "relative_intensity": null, "raman_active": true, "kinetic_energy": "O 79%, Mo 21%", "motion": "stretches Mo–O antisymmetrically"}, {"frequency_cm-1": 831, "symmetry": "Au", "relative_intensity": null, "raman_active": false, "kinetic_energy": "O 79%, Mo 21%", "motion": "stretches Mo–O antisymmetrically"}, {"frequency_cm-1": 832, "symmetry": "B3g", "relative_intensity": null, "raman_active": true, "kinetic_energy": "O 79%, Mo 21%", "motion": "stretches Mo–O antisymmetrically"}, {"frequency_cm-1": 833, "symmetry": "B2g", "relative_intensity": null, "raman_active": true, "kinetic_energy": "O 79%, Mo 21%", "motion": "stretches Mo–O antisymmetrically"}, {"frequency_cm-1": 837, "symmetry": "B3u (∥ a)", "relative_intensity": 98, "raman_active": false, "kinetic_energy": "O 79%, Mo 21%", "motion": "stretches Mo–O antisymmetrically"}, {"frequency_cm-1": 846, "symmetry": "Ag", "relative_intensity": null, "raman_active": true, "kinetic_energy": "O 79%, Mo 21%", "motion": "stretches Mo–O antisymmetrically"}, {"frequency_cm-1": 848, "symmetry": "B1u (∥ c)", "relative_intensity": 2, "raman_active": false, "kinetic_energy": "O 80%, Mo 20%", "motion": "stretches Mo–O antisymmetrically"}, {"frequency_cm-1": 860, "symmetry": "B2g", "relative_intensity": null, "raman_active": true, "kinetic_energy": "O 79%, Mo 21%", "motion": "stretches Mo–O antisymmetrically"}, {"frequency_cm-1": 877, "symmetry": "B3u (∥ a)", "relative_intensity": 0, "raman_active": false, "kinetic_energy": "O 81%, Mo 19%", "motion": "stretches Mo–O antisymmetrically"}, {"frequency_cm-1": 906, "symmetry": "Ag", "relative_intensity": null, "raman_active": true, "kinetic_energy": "O 100%", "motion": "stretches Mo–O symmetrically"}, {"frequency_cm-1": 906, "symmetry": "B2g", "relative_intensity": null, "raman_active": true, "kinetic_energy": "O 100%", "motion": "stretches Mo–O symmetrically"}, {"frequency_cm-1": 906, "symmetry": "B1u (∥ c)", "relative_intensity": 0, "raman_active": false, "kinetic_energy": "O 100%", "motion": "stretches Mo–O symmetrically"}, {"frequency_cm-1": 907, "symmetry": "B3u (∥ a)", "relative_intensity": 0, "raman_active": false, "kinetic_energy": "O 99%", "motion": "stretches Mo–O symmetrically"}]}, "structure": {"cell": {"a": 8.543, "b": 6.539, "c": 11.626}, "sites": [["Cs", "4c", 0.0101, 0.25, 0.2058], ["Cs", "4c", 0.3299, 0.25, 0.9152], ["Mo", "4c", 0.2745, 0.25, 0.5785], ["O", "4c", 0.206, 0.25, 0.4344], ["O", "4c", 0.4811, 0.25, 0.5811], ["O", "8d", 0.2028, 0.0281, 0.6482]], "relaxed_in": "r²SCAN", "starting_structure": "a calculated one from the Materials Project"}, "ground_state": {"method": "r²SCAN", "program": "dft", "energy_above_hull_meV_per_atom": 0, "magnetic_order": "none"}, "notes_on_the_results": {"notes": ["The second strongest line, at 837 cm⁻¹, is 98% as strong as the strongest, so a small error could make them change places.", "The Born charges, as means over directions and each element's atoms, are 1.38 for Cs, 3.31 for Mo and −1.52 for O. A line's dipole needn't follow from the mean Born charges, since their principal values run from −2.88 to −0.75 for O.", "The lowest vibration at Γ, at 20 cm⁻¹, is too near zero to tell whether the crystal would distort."]}, "run_times": {"this_property": ["r²SCAN DFPT Γ-point phonons, permittivity and Born charges with their ground state (28 atoms, 18 k-points, further k-points of its own for the field's response): 98 s on 16 vCPUs (Intel Xeon)."]}}